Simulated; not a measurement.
{"material": "amorphous Ca₀.₇Zr₀.₃O₁.₃ on 4H-SiC", "family": "amorphous insulators on GaN and silicon carbide", "design": {"channel": "4H-SiC", "host": "Ca", "guest": "Zr", "share": 0.3, "nitrogen": 0}, "what": "one cell of amorphous Ca₀.₇Zr₀.₃O₁.₃", "formula": "Ca33Zr14O61", "method": "Quenched from the melt with the learned potential PET-MAD, which also gave the vibrations, and relaxed with its cell in r²SCAN (our DFT code). The gap with vibrations is from one snapshot, so its difference from the gap at rest is noisy. A gap is at Γ. It passes over one filled level for every 20 anions, and up to as many empty ones that are spread over fewer than ten atoms. The optical permittivity is from r²SCAN in VASP.", "check_against_measurements": {"summary": "Barriers for holes were compared with 18 photoemission values from three groups, mostly of simple oxides on GaN. A change of insulator within one group's values was 0.63 eV off, against 1.03 eV for predicting no change, but among the metal oxides alone it was hardly better than predicting no change. Barriers for electrons failed the same check (1.6 eV off, no better than no change), and oxynitrides, the interface's own dipole and the other properties are unchecked.", "properties": {"barrier for holes": {"bar": "missed, with an error in a change of 0.63 eV, where 0.5 was allowed and predicting no change gives 1.03", "least_change_taken_as_resolved": "0.65 eV"}}, "failed": {"barrier for electrons": "an error in a change of 1.63 eV, against a bar of 0.50 and 1.60 for predicting no change"}}, "known_limit": "Against 12 measured cases on GaN and SiC, ten of this method's conduction edges were within about 0.8 eV, as often high as low. MgO's was about 3 eV too low, and that of an oxide of Al and Ti 1.5 eV too high. So a change in the barrier for electrons between insulators was no better than predicting none.", "caveats": ["By our own rule, a cell is partly crystallised if its cations' strongest Bragg peak is over half a perfect crystal's. Glassy ones have 0.15 to 0.4 of it, and some lie between.", "The hybrid's gaps of these glasses can miss those of real films by about 2 eV either way. Silica's is 9.9 eV against a measured 8.9 (Afanas'ev and Stesmans, 2000), and MgO's barriers on GaN are 2.3 eV for holes and 0.1 for electrons, against a measured 1.2 and 2.8 (Supardan and colleagues, 2019)."], "quench_ps": 14.1, "partly_crystallised": false, "density_g_cm3": 3.492, "optical_permittivity_zz": 3.406, "gap_ev": {"r2scan": 3.623, "hse06": 4.595, "dielectric_dependent_pbe0": 5.701, "dielectric_dependent_pbe0_with_vibrations": 5.568}, "cations": {"Ca": {"anions_around": 5.364, "median_bond_angstrom": 2.342}, "Zr": {"anions_around": 5.571, "median_bond_angstrom": 2.068}}, "largest_force_left_ev_angstrom": 0.049, "structure_from_learned_potential": {"lattice_angstrom": [[11.94, 0.0, 0.0], [0.0, 11.94, 0.0], [0.0, 0.0, 11.94]], "sites_fractional": [["O", 0.8041, 0.5397, 0.0454], ["O", 0.3963, 0.1459, 0.3645], ["O", 0.2322, 0.3688, 0.5336], ["Zr", 0.2929, 0.9564, 0.75], ["O", 0.5764, 0.9461, 0.3338], ["O", 0.0876, 0.497, 0.0695], ["Zr", 0.4238, 0.7864, 0.297], ["Zr", 0.2441, 0.8714, 0.0484], ["Ca", 0.7864, 0.7773, 0.675], ["O", 0.06, 0.6374, 0.8778], ["Ca", 0.5895, 0.1491, 0.3298], ["O", 0.7746, 0.798, 0.3303], ["O", 0.9105, 0.9513, 0.7471], ["Ca", 0.2852, 0.5333, 0.4217], ["Ca", 0.2033, 0.2152, 0.6582], ["O", 0.1143, 0.418, 0.3151], ["Ca", 0.463, 0.4811, 0.9046], ["Zr", 0.9623, 0.5968, 0.0169], ["O", 0.4138, 0.851, 0.1343], ["O", 0.3263, 0.8533, 0.8997], ["Ca", 0.367, 0.2419, 0.8664], ["Ca", 0.0904, 0.3552, 0.9386], ["Ca", 0.228, 0.5846, 0.9691], ["Zr", 0.084, 0.2808, 0.2295], ["O", 0.0954, 0.639, 0.429], ["O", 0.4426, 0.9207, 0.688], ["Ca", 0.7965, 0.3933, 0.1769], ["O", 0.262, 0.4181, 0.8723], ["O", 0.6682, 0.4858, 0.2551], ["O", 0.6833, 0.903, 0.5707], ["Ca", 0.4549, 0.7271, 0.6414], ["O", 0.5862, 0.1, 0.126], ["O", 0.743, 0.3015, 0.0202], ["O", 0.0905, 0.918, 0.9816], ["Zr", 0.6398, 0.7949, 0.4327], ["O", 0.8542, 0.0069, 0.1696], ["Ca", 0.6123, 0.9771, 0.7699], ["O", 0.9818, 0.1797, 0.9117], ["O", 0.1549, 0.2552, 0.0859], ["Ca", 0.9419, 0.791, 0.4208], ["O", 0.4635, 0.5648, 0.735], ["O", 0.9243, 0.2582, 0.1973], ["O", 0.5236, 0.1216, 0.8468], ["Ca", 0.6032, 0.5128, 0.4259], ["Ca", 0.4064, 0.3011, 0.4834], ["Ca", 0.9709, 0.8482, 0.1201], ["Ca", 0.4804, 0.7607, 0.9833], ["O", 0.1178, 0.5506, 0.6609], ["O", 0.8842, 0.7528, 0.9681], ["O", 0.9322, 0.4531, 0.8804], ["Ca", 0.1389, 0.0983, 0.9813], ["O", 0.1687, 0.8476, 0.7132], ["Ca", 0.0649, 0.4509, 0.5013], ["Ca", 0.8623, 0.1516, 0.0506], ["O", 0.7107, 0.3566, 0.7695], ["O", 0.4379, 0.4488, 0.3692], ["Zr", 0.7635, 0.4273, 0.9075], ["Zr", 0.7421, 0.054, 0.5233], ["O", 0.2525, 0.0225, 0.11], ["O", 0.5842, 0.1203, 0.5224], ["Zr", 0.7274, 0.6974, 0.9275], ["O", 0.0718, 0.1464, 0.3357], ["Ca", 0.1716, 0.8058, 0.323], ["Ca", 0.7971, 0.3241, 0.599], ["O", 0.507, 0.3113, 0.976], ["O", 0.7505, 0.0971, 0.9016], ["O", 0.5691, 0.6908, 0.3019], ["O", 0.0069, 0.1644, 0.669], ["O", 0.9678, 0.7204, 0.6492], ["Zr", 0.6097, 0.1817, 0.9782], ["O", 0.2506, 0.0441, 0.5925], ["Ca", 0.0487, 0.9815, 0.6065], ["Ca", 0.4444, 0.9872, 0.4988], ["O", 0.9447, 0.6587, 0.1786], ["O", 0.8038, 0.618, 0.7818], ["Zr", 0.9275, 0.0517, 0.3171], ["O", 0.3202, 0.9173, 0.3388], ["O", 0.6626, 0.6692, 0.5488], ["O", 0.4707, 0.7999, 0.4678], ["Zr", 0.8927, 0.1114, 0.7827], ["Ca", 0.3004, 0.4746, 0.688], ["O", 0.1606, 0.7484, 0.1262], ["O", 0.6574, 0.7618, 0.0676], ["Ca", 0.4085, 0.0364, 0.2016], ["O", 0.3909, 0.2855, 0.6856], ["Ca", 0.7434, 0.6545, 0.2056], ["O", 0.9111, 0.4622, 0.6104], ["O", 0.2446, 0.1019, 0.8236], ["O", 0.6479, 0.7991, 0.8225], ["O", 0.0177, 0.911, 0.2902], ["O", 0.1135, 0.8515, 0.4919], ["Ca", 0.572, 0.2414, 0.6815], ["Ca", 0.6403, 0.5284, 0.692], ["Ca", 0.0202, 0.8203, 0.8376], ["Ca", 0.1102, 0.5871, 0.2347], ["O", 0.4052, 0.5987, 0.0351], ["Ca", 0.6794, 0.925, 0.1764], ["O", 0.7767, 0.1362, 0.3768], ["Zr", 0.9648, 0.5629, 0.7334], ["O", 0.2978, 0.6527, 0.5719], ["O", 0.3134, 0.6655, 0.2907], ["O", 0.7639, 0.1424, 0.6628], ["Zr", 0.1439, 0.7141, 0.5875], ["Ca", 0.4803, 0.5273, 0.2022], ["O", 0.6395, 0.5465, 0.9058], ["Ca", 0.2264, 0.0636, 0.4025], ["O", 0.6258, 0.3821, 0.5552], ["O", 0.8985, 0.9799, 0.4744]]}, "structure_after_r2scan": {"lattice_angstrom": [[12.146, -0.208, 0.061], [-0.208, 11.828, 0.029], [0.061, 0.029, 11.84]], "sites_fractional": [["O", 0.7982, 0.5431, 0.0444], ["O", 0.4078, 0.1503, 0.3671], ["O", 0.2354, 0.3676, 0.5369], ["Zr", 0.2939, 0.9549, 0.7484], ["O", 0.5756, 0.945, 0.3312], ["O", 0.0758, 0.4896, 0.076], ["Zr", 0.4274, 0.7903, 0.2977], ["Zr", 0.2491, 0.8704, 0.0455], ["Ca", 0.7882, 0.7748, 0.6765], ["O", 0.0586, 0.6338, 0.8811], ["Ca", 0.5963, 0.1461, 0.3338], ["O", 0.7732, 0.8029, 0.3321], ["O", 0.912, 0.9477, 0.7465], ["Ca", 0.2803, 0.532, 0.4181], ["Ca", 0.2108, 0.2125, 0.6621], ["O", 0.1234, 0.4205, 0.3187], ["Ca", 0.4559, 0.4779, 0.9082], ["Zr", 0.9588, 0.5938, 0.018], ["O", 0.4152, 0.8522, 0.1321], ["O", 0.329, 0.8472, 0.8969], ["Ca", 0.3651, 0.2376, 0.8757], ["Ca", 0.084, 0.3533, 0.9348], ["Ca", 0.2247, 0.5828, 0.9762], ["Zr", 0.0827, 0.2918, 0.2207], ["O", 0.0918, 0.6348, 0.4307], ["O", 0.4427, 0.9226, 0.6879], ["Ca", 0.791, 0.3918, 0.1752], ["O", 0.2582, 0.4164, 0.8764], ["O", 0.6671, 0.4837, 0.2566], ["O", 0.6931, 0.9016, 0.5722], ["Ca", 0.4431, 0.7298, 0.644], ["O", 0.5951, 0.1001, 0.1247], ["O", 0.7404, 0.3049, 0.0158], ["O", 0.0987, 0.9125, 0.9795], ["Zr", 0.6387, 0.7973, 0.4356], ["O", 0.8625, 0.0054, 0.1646], ["Ca", 0.6133, 0.9759, 0.767], ["O", 0.9829, 0.1749, 0.9154], ["O", 0.1576, 0.2576, 0.0807], ["Ca", 0.9423, 0.7921, 0.4161], ["O", 0.4544, 0.5695, 0.7405], ["O", 0.9244, 0.2656, 0.1924], ["O", 0.5223, 0.1198, 0.8455], ["Ca", 0.5968, 0.5184, 0.4241], ["Ca", 0.4111, 0.3098, 0.4852], ["Ca", 0.975, 0.8489, 0.1164], ["Ca", 0.4813, 0.7589, 0.9819], ["O", 0.1122, 0.5437, 0.6646], ["O", 0.8856, 0.7516, 0.9665], ["O", 0.9254, 0.4491, 0.8818], ["Ca", 0.138, 0.0955, 0.9836], ["O", 0.1691, 0.845, 0.7111], ["Ca", 0.0664, 0.4387, 0.5063], ["Ca", 0.8558, 0.1541, 0.0478], ["O", 0.6928, 0.3589, 0.7691], ["O", 0.4333, 0.4556, 0.3671], ["Zr", 0.7555, 0.4347, 0.9022], ["Zr", 0.7546, 0.0549, 0.5223], ["O", 0.261, 0.0243, 0.1055], ["O", 0.597, 0.1149, 0.5281], ["Zr", 0.7275, 0.6984, 0.9311], ["O", 0.0771, 0.1527, 0.3256], ["Ca", 0.1766, 0.8114, 0.3222], ["Ca", 0.7761, 0.3335, 0.5961], ["O", 0.5051, 0.308, 0.9817], ["O", 0.7489, 0.0991, 0.8948], ["O", 0.5669, 0.6909, 0.3022], ["O", 0.0245, 0.1574, 0.6759], ["O", 0.9669, 0.716, 0.6536], ["Zr", 0.6105, 0.1833, 0.9747], ["O", 0.2573, 0.0441, 0.5893], ["Ca", 0.054, 0.9793, 0.6059], ["Ca", 0.4441, 0.9902, 0.4991], ["O", 0.9419, 0.6591, 0.1806], ["O", 0.7984, 0.6066, 0.7851], ["Zr", 0.9348, 0.0531, 0.3124], ["O", 0.3263, 0.9226, 0.3402], ["O", 0.6603, 0.6681, 0.5486], ["O", 0.4729, 0.801, 0.4707], ["Zr", 0.8997, 0.1099, 0.7802], ["Ca", 0.294, 0.4761, 0.6919], ["O", 0.1636, 0.7444, 0.1249], ["O", 0.6579, 0.7629, 0.0696], ["Ca", 0.415, 0.0394, 0.1974], ["O", 0.3905, 0.2881, 0.694], ["Ca", 0.7423, 0.656, 0.2079], ["O", 0.91, 0.4541, 0.6097], ["O", 0.2467, 0.0962, 0.8264], ["O", 0.6531, 0.7984, 0.8223], ["O", 0.0229, 0.9128, 0.2864], ["O", 0.1113, 0.8488, 0.4899], ["Ca", 0.5621, 0.2372, 0.6833], ["Ca", 0.6245, 0.5326, 0.695], ["Ca", 0.0221, 0.8176, 0.8362], ["Ca", 0.1032, 0.5896, 0.2386], ["O", 0.401, 0.5969, 0.0374], ["Ca", 0.6852, 0.9277, 0.1773], ["O", 0.782, 0.1308, 0.3702], ["Zr", 0.9605, 0.557, 0.7337], ["O", 0.2903, 0.6521, 0.5732], ["O", 0.3113, 0.6729, 0.2937], ["O", 0.7844, 0.1513, 0.6559], ["Zr", 0.1392, 0.7099, 0.5861], ["Ca", 0.482, 0.5286, 0.1998], ["O", 0.6306, 0.5496, 0.9103], ["Ca", 0.234, 0.0743, 0.3959], ["O", 0.6065, 0.3838, 0.5526], ["O", 0.9071, 0.9835, 0.4727]]}, "run_times": ["r²SCAN and HSE06 on the channel's crystal in our DFT code (8 atoms): 8 s on 16 vCPUs (Intel Xeon).", "melt, quench and vibrations of the glass with PET-MAD, 6 runs (108 atoms): 2,008 to 2,227 s each on 4 vCPUs (AMD EPYC).", "r²SCAN relaxation of the glass in our DFT code, 6 runs (108 atoms): 171 to 905 s each on 16 vCPUs (Intel Xeon).", "levels of the glass in our DFT code, once with HSE06 and twice with dielectric-dependent PBE0, 6 runs (108 atoms): 386 to 726 s each on 16 vCPUs (Intel Xeon).", "melt and quench of the insulator on the channel with PET-MAD, 10 runs (279 atoms): 789 to 1,570 s each on 16 vCPUs (AMD EPYC, Intel Xeon).", "r²SCAN relaxation of the stack in our DFT code, 10 runs (375 atoms): 189 to 492 s each on 16 vCPUs (Intel Xeon)."]}